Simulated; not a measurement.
{"formula": "LaAg3", "space_group": "Pmmn", "property": "Bader charges", "method": {"name": "r²SCAN, with Bader's analysis of the density", "program": "our DFT code", "known_error": "In our tests on over 100 crystals, our DFT code's and VASP's mean charges of an element differed by 0.01 e in the median, and by about 0.3 e at most, in perchlorates, where our DFT code's match a calculation with all the electrons."}, "notes": ["A Bader charge is not an oxidation state: in a salt it's usually smaller, and in an alloy it also counts how the atoms share the space.", "Our own script averages the atoms' charges, and gives any maximum of the density on a bond between two like atoms of a non-metal or metalloid to those atoms.", "Electrons between the atoms, as in an electride, count as an atom's unless the density has a maximum there."], "caution": "The crystal's structure or ground state is in some doubt; see the notes after the results.", "structure": {"origin_choice": 2, "cell": {"a": 4.902, "b": 6.541, "c": 5.698}, "sites": [["La", "2a", 0.25, 0.25, 0.1443], ["Ag", "2b", 0.25, 0.75, 0.2488], ["Ag", "4e", 0.25, 0.0223, 0.6464]], "relaxed_in": "r²SCAN", "starting_structure": "a calculated one from the Alexandria database"}, "values": {"mean_charges_e": {"La": 1.52, "Ag": -0.51}, "mean_basin_volumes_Å3": {"La": 22.9, "Ag": 22.8}}, "ground_state": {"method": "r²SCAN", "program": "our DFT code", "energy_above_hull_meV_per_atom": 58, "magnetic_order": "none"}, "notes_on_the_results": {"notes": ["The remaining notes are on the crystal's structure and ground state.", "Another structure of this formula, one from OQMD in space group Cmcm, lies 52 meV per atom below the crystal."]}, "run_times": {"this_property": ["Our DFT code, r²SCAN single point with Bader charges (8 atoms, 480 k-points): 19 s on 4 vCPUs (AMD EPYC)."]}}